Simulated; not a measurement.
{"formula": "C8H8Br2N2OSTe", "space_group": "P-1", "property": "spin–orbit splittings at the band edges", "method": {"name": "r²SCAN with spin–orbit coupling", "program": "dft", "known_error": "In our tests on 11 semiconductors with no atom heavier than tellurium, r²SCAN's split-off energies were typically 5% under the measured ones (in Carrier and Wei, arXiv:cond-mat/0403409), while its gaps are usually too narrow, and its spin splittings have had only one test against measurement (Sakano et al., arXiv:1205.3005)."}, "notes": ["The bands, and so the gap, were made self-consistent with spin–orbit coupling, with no atom moved.", "The crystal has an inversion, which with time reversal keeps every level twofold, so no band's spins are split.", "Coordinates of k are in the reciprocal axes of the conventional cell."], "caution": "The crystal's structure or ground state is in some doubt; see the notes after the results.", "structure": {"cell": {"a": 6.798, "b": 8.319, "c": 11.778, "alpha": 100.67, "beta": 104.87, "gamma": 109.59}, "sites": [["C", "2i", 0.0953, 0.2676, 0.3933], ["C", "2i", 0.0944, 0.342, 0.2941], ["C", "2i", 0.1962, 0.3753, 0.5118], ["C", "2i", 0.1922, 0.5217, 0.3146], ["C", "2i", 0.2092, 0.1261, 0.9008], ["C", "2i", 0.2989, 0.6426, 0.4364], ["C", "2i", 0.3027, 0.5659, 0.5406], ["C", "2i", 0.387, 0.6835, 0.927], ["H", "2i", 0.0154, 0.2537, 0.2008], ["H", "2i", 0.015, 0.1241, 0.374], ["H", "2i", 0.0324, 0.046, 0.8774], ["H", "2i", 0.228, 0.2457, 0.8714], ["H", "2i", 0.2935, 0.0521, 0.861], ["H", "2i", 0.2871, 0.627, 0.8297], ["H", "2i", 0.3364, 0.7787, 0.9761], ["H", "2i", 0.3827, 0.5775, 0.9699], ["O", "2i", 0.3287, 0.0316, 0.1015], ["N", "2i", 0.3941, 0.8174, 0.4639], ["N", "2i", 0.4015, 0.6757, 0.6527], ["Te", "2i", 0.4785, 0.0729, 0.3534], ["S", "2i", 0.3338, 0.1985, 0.0655], ["Br", "2i", 0.1846, 0.6126, 0.1782], ["Br", "2i", 0.1974, 0.273, 0.6423]], "relaxed_in": "r²SCAN+rVV10", "starting_structure": "a measured one from the Crystallography Open Database"}, "values": {"r²SCAN_gap_without_the_coupling_eV": 1.65, "r²SCAN_gap_with_the_coupling_eV": 1.64, "valence_top_at": "zone-boundary point k = (0, 0.5, −0.5)", "conduction_bottom_at": "near k = (−0.33, 0.23, 0.42)", "valence_spin_splitting_meV": 0, "valence_spin_splitting_coefficient_α_eV_Å": 0, "conduction_spin_splitting_meV": 0, "conduction_spin_splitting_coefficient_α_eV_Å": 0}, "ground_state": {"method": "r²SCAN+rVV10", "program": "dft", "energy_above_hull_meV_per_atom": 396, "magnetic_order": "none"}, "notes_on_the_results": {"notes": ["Without the coupling, neither edge is a threefold level that lies clear of the other bands, so no split-off energy is given.", "The remaining notes are on the crystal's structure and ground state.", "In our tests on crystals of molecules, so narrow a gap in r²SCAN+rVV10 was typically 25 to 40% narrower than HSE06's, which may itself be too narrow."]}, "run_times": {"this_property": ["r²SCAN single point, 2 runs (46 atoms): 15 s (18 k-points) and 39 s (80 k-points) on 16 vCPUs (Intel Xeon).", "r²SCAN single point with band energies, 2 runs (46 atoms, 18 k-points): 50 s (bands at 85 k-points) and 52 s (bands at 62 k-points) on 16 vCPUs (Intel Xeon).", "r²SCAN+SOC single point with band energies (46 atoms, 18 k-points, with a search for the band edges over many further k-points): 98 s on 16 vCPUs (Intel Xeon).", "Together these used 68 vCPU-minutes."]}}